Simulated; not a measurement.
{"material": "amorphous SiO₂/largely crystalline HfO₂ with an oxide layer of 75% Ho and 25% Gd", "family": "dipole layers between amorphous silica and largely crystalline hafnia", "design": {"dopant": "Ho", "codopant": "Gd", "share": 25}, "added_cations_1e14_per_cm2": {"Gd": 1.81, "Ho": 5.44}, "method": "Learned potentials made this structure. NEP89 quenched the two films, and PET-MAD relaxed them, and then, with every mass set to 25 u, melted the middle of the stack at 5000 K, held it at 3200 K for 4.5 ps, cooled it to 1400 K in 9 ps and then to 100 K, and relaxed it. r²SCAN in VASP at 420 eV (PAW, Γ point, dipole correction) then relaxed it for up to 12 steps, towards 0.12 eV/Å. Atoms tagged 0 stayed where the potentials put them, and those tagged 2 moved as one body. A threshold shift is the vacuum step of a blank, which is the same stack with a layer of HfO₂, less this stack's. The learned potential is poor for open 4f shells, so it melted Y in place of Gd, and only the DFT relaxation tells the two apart. There Gd is trivalent, with its 4f electrons held in the core, so their levels are left out of the gap. The learned potential is poor for open 4f shells, so it melted Y in place of Ho, and only the DFT relaxation tells the two apart. There Ho is trivalent, with its 4f electrons held in the core, so their levels are left out of the gap. Our DFT code has no PAW file of Eu, Gd or Yb with 4f in the core, so VASP calculated these cells. The undoped ones are our DFT code's.", "check_against_measurements": {"summary": "This method missed its check against measured shifts twice. At first, against the stack with no layer, only three of La, Al, Y, Mg and Sc had the right sign, where four were asked. The blank was brought in after that, and Ti, Ta, Sr and three lanthanides were tried, the last with Y standing in for them in the melt. Differences between layers were then 0.32 V off (root mean square), where 0.25 was allowed and predicting no change gives 0.44. Against the blank, ten of the 11 shifts were too negative, and two of the three measured as positive weren't reproduced. The most negative shift was about twice the largest reported for it, and for the four new elements with negative measured shifts, differences were no better than predicting none. So the check supports a large change's direction, and not its size. Most measured doses are unknown, and two values are inferred from abstracts. The other elements, and the gap, thickness and energy, are unchecked.", "properties": {"threshold shift": {"bar": "missed, with differences between layers 0.32 V off, where 0.25 was allowed and predicting no change gives 0.44, and two of three measured positive shifts not reproduced", "least_change_taken_as_resolved": "0.75 V"}}}, "limits": "There is no silicon channel, gate metal or fixed charge, and the layer was put at the interface by hand. The potentials have no explicit long-range electrostatics. PET-MAD's energies favour large dipoles more than r²SCAN's do, so it probably exaggerates differences between layers. The slab's free faces can set its gap. The melt's height is fixed by an assumed volume for each oxide, which the added thickness mostly repeats.", "caution": "Some of these results are doubtful; see the notes after them.", "zero_of_the_shifts": "The blank only adds HfO₂ to HfO₂, which should shift nothing, yet its vacuum step lies 0.26 ± 0.05 V from that of the stack with no layer, for an unknown cause. So the zero of these shifts is unsure by about that much, and those from the blank were mostly more negative than the measured ones. This layer's mean shift is negative from the blank and positive from the stack with no layer, so the calculation doesn't show which way it moves a threshold.", "cells": 127, "threshold_shift_V": {"mean": -0.245, "standard_error": 0.076}, "added_thickness_angstrom": {"mean": 2.518, "standard_error": 0.022}, "slab_gap_r2SCAN_plus_HSE06_opening_eV": {"mean": 4.994, "standard_error": 0.082}, "energy_per_cation_from_crystalline_oxide_eV": {"mean": -0.081, "standard_error": 0.027}, "single_cells_shifts_V": [-0.54, 0.29, 1.04, -0.82, -0.77, 0.51, 0.43, -1.01, -0.03, -0.46, -0.51, -0.27, -1.8, 0.32, 0.48, -0.13, -2.51, -0.22, 0.2, -0.65, -0.37, -0.81, -0.15, -0.04, 0.15, -0.32, -0.44, 0.85, 1.05, -0.41, 1.23, -0.93, -0.28, 1.0, 0.7, -1.85, -0.79, -0.7, -0.09, -0.84, -2.15, 0.47, -2.06, 0.07, -0.29, 0.22, -1.11, 0.83, 0.55, 1.31, -1.05, -1.12, -0.33, -0.02, -0.95, 0.78, -1.61, -0.45, -1.16, 0.76, -0.52, -1.61, 1.06, -0.73, 0.07, -0.45, 1.14, -1.72, 0.42, -0.14, 0.68, 0.09, 1.81, 0.65, -0.8, -1.03, -0.84, 0.66, 0.58, 0.12, -2.35, -0.14, -0.82, -0.01, 0.03, -1.09, -0.44, -1.34, -1.05, 1.63, 0.04, -0.33, -0.21, -1.13, -0.46, -0.5, -0.37, -1.28, -0.23, -0.69, -0.35, -0.1, 1.83, 0.71, 0.18, -0.06, 1.01, -1.01, -0.56, 0.22, -0.99, -0.79, -0.51, 1.15, -0.08, 0.03, -0.23, -0.95, -0.46, 0.07, 0.12, 0.03, -1.46, -1.61, 0.15, 0.04, 0.54], "report": "Means over 127 cells, each ± its standard error. Learned potentials melted, quenched and relaxed them, and r²SCAN relaxed their middles further.\nLeft out: 1 because the gap was under 0.2 eV.\nThreshold shift from the blank: −0.25 ± 0.08 V. Single cells scatter by 0.85 V, with quartiles of −0.80, −0.23 and +0.22 V.\nThat is a dipole of −0.09 ± 0.03 D for each added cation, counted positive where the hafnia's side is positive.\nFrom the stack with no layer, the shift would be +0.01 ± 0.08 V. The check against measurements didn't settle which zero is better.\nFormal ionic charges on the same atoms, with no electronic screening, would give +0.12 ± 0.31 V from the blank.\nMeasured with Gd alone, in other stacks: about −0.35 V from a cap of unknown dose, though +0.11 V without the gate's silicon overlayer (Caraveo-Frescas et al., Applied Physics Letters, 2012).\nNo measured shift was compared for Ho.\nGd: effective coordination number 5.2, with Gd–O bonds of 2.28 Å. Of its oxygens, 48% also bind Si and 52% Hf. Its depths have a standard deviation of 2.0 Å.\nHo: effective coordination number 5.1, with Ho–O bonds of 2.24 Å. Of its oxygens, 46% also bind Si and 57% Hf. Its depths have a standard deviation of 2.0 Å.\nAgainst the stack with no layer, Si–O–Si bridges change by −3.1 ± 0.2 a cell, and oxygens on just one Si by +6.3 ± 0.4. Against the blank, whose HfO₂ itself opens about two bridges, they change by −1.1 ± 0.2 and +2.2 ± 0.4.\nThickness added to the stack with no layer: +2.52 ± 0.02 Å. The melt was held 2.70 Å taller, by an assumed 37.2 Å³ for each added cation with its oxygen, so this thickness mostly repeats an input.\nGap of the whole slab: 4.99 ± 0.08 eV, against 5.10 in the blank. It is r²SCAN's mean of 3.90 eV, plus the 1.09 eV that HSE06 adds in 4 of the cells.\nIn r²SCAN the highest filled state lies 92% on O, with 29% in the two unmelted outer layers. In r²SCAN the lowest empty state lies 67% on Hf, 20% on O, 6% on Ho, with 66% in the two unmelted outer layers. A state's shares are of its weight inside VASP's PAW spheres, and another division would give other shares.\nEnergy to take in a cation from Gd₂O₃ (space group 206, relaxed in r²SCAN in VASP) and Ho₂O₃ (space group 206, relaxed in r²SCAN in VASP): −0.08 ± 0.03 eV. It includes what the fast quench leaves in the glass.\nThe learned potential is poor for open 4f shells, so it melted Y in place of Gd, and only the DFT relaxation tells the two apart. There Gd is trivalent, with its 4f electrons held in the core, so their levels are left out of the gap.\nThe learned potential is poor for open 4f shells, so it melted Y in place of Ho, and only the DFT relaxation tells the two apart. The undoped ones are our DFT code's.\nr²SCAN's root mean square force on the melted atoms was 0.27 eV/Å before it relaxed them. The largest force left in a cell has a median of 0.21 eV/Å, and is at most 1.34.", "notes_on_the_results": {"known_limit": "Where our DFT code holds a lanthanide's 4f shell in the core, it uses pslibrary's PAW files with an added f projector. That projector was set by agreement with VASP, so a repeat in VASP isn't wholly independent. "}, "run_times": ["melt and quench of 2 cells with the learned potential PET-MAD, 64 runs (164 atoms): 2,476 to 5,236 s each on 4 vCPUs (AMD EPYC, Intel Xeon).", "r²SCAN relaxation in VASP, 128 runs (164 atoms): 1,748 to 6,874 s each on 16 vCPUs (AMD EPYC, Intel Xeon).", "HSE06 single point in VASP, 4 runs (164 atoms): 1,313 to 2,103 s each on 16 vCPUs (AMD EPYC, Intel Xeon)."]}